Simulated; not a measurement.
{"material": "amorphous Nb₀.₈Zr₀.₂O₂.₄ on GaN", "family": "amorphous insulators on GaN and silicon carbide", "design": {"channel": "GaN", "host": "Nb", "guest": "Zr", "share": 0.2, "nitrogen": 0}, "what": "one periodic stack of amorphous Nb₀.₈Zr₀.₂O₂.₄ and GaN(0001), with two interfaces", "formula": "Ga120Nb24Zr6H18N120O81", "method": "Quenched from the melt with the learned potential PET-MAD, and partly relaxed in r²SCAN with the channel's inner planes held. The barriers use this stack's line-up, HSE06 edges for the channel, and dielectric-dependent PBE0 edges for the vibrating glass. The channel is two mirrored halves, whose backs are capped with hydrogen and face each other across a gap.", "check_against_measurements": {"summary": "Barriers for holes were compared with 18 photoemission values from three groups, mostly of simple oxides on GaN. A change of insulator within one group's values was 0.63 eV off, against 1.03 eV for predicting no change, but among the metal oxides alone it was hardly better than predicting no change. Barriers for electrons failed the same check (1.6 eV off, no better than no change), and oxynitrides, the interface's own dipole and the other properties are unchecked.", "properties": {"barrier for holes": {"bar": "missed, with an error in a change of 0.63 eV, where 0.5 was allowed and predicting no change gives 1.03", "least_change_taken_as_resolved": "0.65 eV"}}, "failed": {"barrier for electrons": "an error in a change of 1.63 eV, against a bar of 0.50 and 1.60 for predicting no change"}}, "known_limit": "Against 12 measured cases on GaN and SiC, ten of this method's conduction edges were within about 0.8 eV, as often high as low. MgO's was about 3 eV too low, and that of an oxide of Al and Ti 1.5 eV too high. So a change in the barrier for electrons between insulators was no better than predicting none.", "caveats": ["By our own rule, a cell is partly crystallised if its cations' strongest Bragg peak is over half a perfect crystal's. Glassy ones have 0.15 to 0.4 of it, and some lie between.", "The hybrid's gaps of these glasses can miss those of real films by about 2 eV either way. Silica's is 9.9 eV against a measured 8.9 (Afanas'ev and Stesmans, 2000), and MgO's barriers on GaN are 2.3 eV for holes and 0.1 for electrons, against a measured 1.2 and 2.8 (Supardan and colleagues, 2019)."], "quench_ps": 13.8, "partly_crystallised": false, "strongest_bragg_peak_of_the_cations": 0.23, "barriers_ev": {"electrons": 0.831, "holes": 1.133}, "r2scan_gap_at_one_k_point_ev": 1.897, "largest_force_left_ev_angstrom": 0.106, "structure_from_learned_potential": {"lattice_angstrom": [[9.567, 5.524, 0.0], [-9.567, 5.524, 0.0], [0.0, 0.0, 49.571]], "sites_fractional": [["Ga", 0.0041, 0.5009, 0.5685], ["Ga", 0.1651, 0.8362, 0.5661], ["Ga", 0.9945, 0.0058, 0.5667], ["Ga", 0.1619, 0.3317, 0.5642], ["Ga", 0.3326, 0.6676, 0.5634], ["Ga", 0.3283, 0.1667, 0.5665], ["Ga", 0.4947, 0.4976, 0.5657], ["Ga", 0.6633, 0.8338, 0.565], ["Ga", 0.4945, 0.0007, 0.5672], ["Ga", 0.6613, 0.3285, 0.5661], ["Ga", 0.831, 0.6666, 0.5597], ["Ga", 0.8255, 0.1642, 0.5653], ["N", 0.1634, 0.6685, 0.553], ["N", 0.3307, 0.0023, 0.5531], ["N", 0.1623, 0.1647, 0.5524], ["N", 0.3312, 0.4996, 0.5517], ["N", 0.4988, 0.8368, 0.553], ["N", 0.4979, 0.3329, 0.5532], ["N", 0.6622, 0.6642, 0.553], ["N", 0.828, 0.9992, 0.5518], ["N", 0.66, 0.164, 0.5522], ["N", 0.8339, 0.499, 0.5549], ["N", 0.9963, 0.8367, 0.5537], ["N", 0.9939, 0.3325, 0.5534], ["Ga", 0.1657, 0.6667, 0.5137], ["Ga", 0.334, 0.0011, 0.5139], ["Ga", 0.1664, 0.1662, 0.5135], ["Ga", 0.3331, 0.4997, 0.513], ["Ga", 0.5002, 0.835, 0.5136], ["Ga", 0.4995, 0.3326, 0.5139], ["Ga", 0.6644, 0.6662, 0.5129], ["Ga", 0.8332, 0.0004, 0.5133], ["Ga", 0.6654, 0.1655, 0.5135], ["Ga", 0.8337, 0.4977, 0.5137], ["Ga", 0.0016, 0.836, 0.5133], ["Ga", 0.9989, 0.3331, 0.5139], ["N", 0.0, 0.5, 0.5007], ["N", 0.1667, 0.8333, 0.5007], ["N", 0.0, 0.0, 0.5007], ["N", 0.1667, 0.3333, 0.5007], ["N", 0.3333, 0.6667, 0.5007], ["N", 0.3333, 0.1667, 0.5007], ["N", 0.5, 0.5, 0.5007], ["N", 0.6667, 0.8333, 0.5007], ["N", 0.5, 0.0, 0.5007], ["N", 0.6667, 0.3333, 0.5007], ["N", 0.8333, 0.6667, 0.5007], ["N", 0.8333, 0.1667, 0.5007], ["Ga", 0.0, 0.5, 0.4612], ["Ga", 0.1667, 0.8333, 0.4612], ["Ga", 0.0, 0.0, 0.4612], ["Ga", 0.1667, 0.3333, 0.4612], ["Ga", 0.3333, 0.6667, 0.4612], ["Ga", 0.3333, 0.1667, 0.4612], ["Ga", 0.5, 0.5, 0.4612], ["Ga", 0.6667, 0.8333, 0.4612], ["Ga", 0.5, 0.0, 0.4612], ["Ga", 0.6667, 0.3333, 0.4612], ["Ga", 0.8333, 0.6667, 0.4612], ["Ga", 0.8333, 0.1667, 0.4612], ["N", 0.1667, 0.6667, 0.4483], ["N", 0.3333, 1.0, 0.4483], ["N", 0.1667, 0.1667, 0.4483], ["N", 0.3333, 0.5, 0.4483], ["N", 0.5, 0.8333, 0.4483], ["N", 0.5, 0.3333, 0.4483], ["N", 0.6667, 0.6667, 0.4483], ["N", 0.8333, 1.0, 0.4483], ["N", 0.6667, 0.1667, 0.4483], ["N", 0.8333, 0.5, 0.4483], ["N", 0.0, 0.8333, 0.4483], ["N", 1.0, 0.3333, 0.4483], ["Ga", 0.1667, 0.6667, 0.4088], ["Ga", 0.3333, 1.0, 0.4088], ["Ga", 0.1667, 0.1667, 0.4088], ["Ga", 0.3333, 0.5, 0.4088], ["Ga", 0.5, 0.8333, 0.4088], ["Ga", 0.5, 0.3333, 0.4088], ["Ga", 0.6667, 0.6667, 0.4088], ["Ga", 0.8333, 1.0, 0.4088], ["Ga", 0.6667, 0.1667, 0.4088], ["Ga", 0.8333, 0.5, 0.4088], ["Ga", 0.0, 0.8333, 0.4088], ["Ga", 1.0, 0.3333, 0.4088], ["N", 0.0, 0.5, 0.3959], ["N", 0.1667, 0.8333, 0.3959], ["N", 0.0, 0.0, 0.3959], ["N", 0.1667, 0.3333, 0.3959], ["N", 0.3333, 0.6667, 0.3959], ["N", 0.3333, 0.1667, 0.3959], ["N", 0.5, 0.5, 0.3959], ["N", 0.6667, 0.8333, 0.3959], ["N", 0.5, 0.0, 0.3959], ["N", 0.6667, 0.3333, 0.3959], ["N", 0.8333, 0.6667, 0.3959], ["N", 0.8333, 0.1667, 0.3959], ["Ga", 0.0, 0.5, 0.3564], ["Ga", 0.1667, 0.8333, 0.3564], ["Ga", 0.0, 0.0, 0.3564], ["Ga", 0.1667, 0.3333, 0.3564], ["Ga", 0.3333, 0.6667, 0.3564], ["Ga", 0.3333, 0.1667, 0.3564], ["Ga", 0.5, 0.5, 0.3564], ["Ga", 0.6667, 0.8333, 0.3564], ["Ga", 0.5, 0.0, 0.3564], ["Ga", 0.6667, 0.3333, 0.3564], ["Ga", 0.8333, 0.6667, 0.3564], ["Ga", 0.8333, 0.1667, 0.3564], ["N", 0.1667, 0.6667, 0.3435], ["N", 0.3333, 1.0, 0.3435], ["N", 0.1667, 0.1667, 0.3435], ["N", 0.3333, 0.5, 0.3435], ["N", 0.5, 0.8333, 0.3435], ["N", 0.5, 0.3333, 0.3435], ["N", 0.6667, 0.6667, 0.3435], ["N", 0.8333, 1.0, 0.3435], ["N", 0.6667, 0.1667, 0.3435], ["N", 0.8333, 0.5, 0.3435], ["N", 0.0, 0.8333, 0.3435], ["N", 1.0, 0.3333, 0.3435], ["H", 0.3333, 1.0, 0.3229], ["H", 0.1667, 0.1667, 0.3229], ["H", 0.3333, 0.5, 0.3229], ["H", 0.5, 0.8333, 0.3229], ["H", 0.6667, 0.6667, 0.3229], ["H", 0.6667, 0.1667, 0.3229], ["H", 0.8333, 0.5, 0.3229], ["H", 0.0, 0.8333, 0.3229], ["H", 1.0, 0.3333, 0.3229], ["Ga", 0.001, 0.5039, 0.0008], ["Ga", 0.1653, 0.8364, 0.9994], ["Ga", 0.0009, 0.0027, 0.9997], ["Ga", 0.1681, 0.3368, 0.9988], ["Ga", 0.3314, 0.67, 0.9998], ["Ga", 0.3353, 0.1683, 0.9991], ["Ga", 0.5024, 0.5089, 0.9984], ["Ga", 0.6653, 0.8353, 0.9997], ["Ga", 0.4974, 0.0024, 0.0002], ["Ga", 0.668, 0.3389, 0.0002], ["Ga", 0.8359, 0.6704, 0.0006], ["Ga", 0.8334, 0.1713, 0.0021], ["N", 0.1654, 0.6702, 0.0134], ["N", 0.3319, 0.0014, 0.0131], ["N", 0.1696, 0.171, 0.012], ["N", 0.3332, 0.5036, 0.0122], ["N", 0.4996, 0.8359, 0.0127], ["N", 0.4998, 0.3394, 0.0117], ["N", 0.6698, 0.6723, 0.0128], ["N", 0.833, 0.0023, 0.0128], ["N", 0.6643, 0.1703, 0.0133], ["N", 0.8346, 0.5032, 0.0139], ["N", 0.0008, 0.8366, 0.0134], ["N", 0.0021, 0.337, 0.0127], ["Ga", 0.1667, 0.6675, 0.0523], ["Ga", 0.3328, 0.9999, 0.0522], ["Ga", 0.1673, 0.1674, 0.0517], ["Ga", 0.3335, 0.5005, 0.0517], ["Ga", 0.5, 0.8335, 0.0521], ["Ga", 0.4999, 0.3345, 0.0516], ["Ga", 0.6671, 0.6673, 0.0521], ["Ga", 0.8333, 0.9995, 0.0522], ["Ga", 0.6659, 0.1672, 0.0525], ["Ga", 0.8337, 0.5006, 0.0526], ["Ga", 0.0004, 0.8336, 0.0523], ["Ga", 0.0011, 0.3343, 0.0523], ["N", 0.0, 0.5, 0.0653], ["N", 0.1667, 0.8333, 0.0653], ["N", 0.0, 0.0, 0.0653], ["N", 0.1667, 0.3333, 0.0653], ["N", 0.3333, 0.6667, 0.0653], ["N", 0.3333, 0.1667, 0.0653], ["N", 0.5, 0.5, 0.0653], ["N", 0.6667, 0.8333, 0.0653], ["N", 0.5, 0.0, 0.0653], ["N", 0.6667, 0.3333, 0.0653], ["N", 0.8333, 0.6667, 0.0653], ["N", 0.8333, 0.1667, 0.0653], ["Ga", 0.0, 0.5, 0.1048], ["Ga", 0.1667, 0.8333, 0.1048], ["Ga", 0.0, 0.0, 0.1048], ["Ga", 0.1667, 0.3333, 0.1048], ["Ga", 0.3333, 0.6667, 0.1048], ["Ga", 0.3333, 0.1667, 0.1048], ["Ga", 0.5, 0.5, 0.1048], ["Ga", 0.6667, 0.8333, 0.1048], ["Ga", 0.5, 0.0, 0.1048], ["Ga", 0.6667, 0.3333, 0.1048], ["Ga", 0.8333, 0.6667, 0.1048], ["Ga", 0.8333, 0.1667, 0.1048], ["N", 0.1667, 0.6667, 0.1177], ["N", 0.3333, 1.0, 0.1177], ["N", 0.1667, 0.1667, 0.1177], ["N", 0.3333, 0.5, 0.1177], ["N", 0.5, 0.8333, 0.1177], ["N", 0.5, 0.3333, 0.1177], ["N", 0.6667, 0.6667, 0.1177], ["N", 0.8333, 1.0, 0.1177], ["N", 0.6667, 0.1667, 0.1177], ["N", 0.8333, 0.5, 0.1177], ["N", 0.0, 0.8333, 0.1177], ["N", 1.0, 0.3333, 0.1177], ["Ga", 0.1667, 0.6667, 0.1572], ["Ga", 0.3333, 1.0, 0.1572], ["Ga", 0.1667, 0.1667, 0.1572], ["Ga", 0.3333, 0.5, 0.1572], ["Ga", 0.5, 0.8333, 0.1572], ["Ga", 0.5, 0.3333, 0.1572], ["Ga", 0.6667, 0.6667, 0.1572], ["Ga", 0.8333, 1.0, 0.1572], ["Ga", 0.6667, 0.1667, 0.1572], ["Ga", 0.8333, 0.5, 0.1572], ["Ga", 0.0, 0.8333, 0.1572], ["Ga", 1.0, 0.3333, 0.1572], ["N", 0.0, 0.5, 0.1701], ["N", 0.1667, 0.8333, 0.1701], ["N", 0.0, 0.0, 0.1701], ["N", 0.1667, 0.3333, 0.1701], ["N", 0.3333, 0.6667, 0.1701], ["N", 0.3333, 0.1667, 0.1701], ["N", 0.5, 0.5, 0.1701], ["N", 0.6667, 0.8333, 0.1701], ["N", 0.5, 0.0, 0.1701], ["N", 0.6667, 0.3333, 0.1701], ["N", 0.8333, 0.6667, 0.1701], ["N", 0.8333, 0.1667, 0.1701], ["Ga", 0.0, 0.5, 0.2096], ["Ga", 0.1667, 0.8333, 0.2096], ["Ga", 0.0, 0.0, 0.2096], ["Ga", 0.1667, 0.3333, 0.2096], ["Ga", 0.3333, 0.6667, 0.2096], ["Ga", 0.3333, 0.1667, 0.2096], ["Ga", 0.5, 0.5, 0.2096], ["Ga", 0.6667, 0.8333, 0.2096], ["Ga", 0.5, 0.0, 0.2096], ["Ga", 0.6667, 0.3333, 0.2096], ["Ga", 0.8333, 0.6667, 0.2096], ["Ga", 0.8333, 0.1667, 0.2096], ["N", 0.1667, 0.6667, 0.2225], ["N", 0.3333, 1.0, 0.2225], ["N", 0.1667, 0.1667, 0.2225], ["N", 0.3333, 0.5, 0.2225], ["N", 0.5, 0.8333, 0.2225], ["N", 0.5, 0.3333, 0.2225], ["N", 0.6667, 0.6667, 0.2225], ["N", 0.8333, 1.0, 0.2225], ["N", 0.6667, 0.1667, 0.2225], ["N", 0.8333, 0.5, 0.2225], ["N", 0.0, 0.8333, 0.2225], ["N", 1.0, 0.3333, 0.2225], ["H", 0.3333, 1.0, 0.2431], ["H", 0.1667, 0.1667, 0.2431], ["H", 0.3333, 0.5, 0.2431], ["H", 0.5, 0.8333, 0.2431], ["H", 0.6667, 0.6667, 0.2431], ["H", 0.6667, 0.1667, 0.2431], ["H", 0.8333, 0.5, 0.2431], ["H", 0.0, 0.8333, 0.2431], ["H", 1.0, 0.3333, 0.2431], ["O", 0.6377, 0.3659, 0.8713], ["O", 0.5285, 0.0938, 0.866], ["O", 0.857, 0.9029, 0.652], ["Nb", 0.7992, 0.9691, 0.6231], ["O", 0.5731, 0.7548, 0.8219], ["Nb", 0.4271, 0.2162, 0.6804], ["O", 0.5307, 0.587, 0.7605], ["O", 0.6066, 0.0818, 0.7456], ["O", 0.8139, 0.3898, 0.9128], ["O", 0.5243, 0.5484, 0.8651], ["O", 0.305, 0.2594, 0.7072], ["O", 0.8725, 0.7077, 0.686], ["Zr", 0.656, 0.774, 0.7868], ["O", 0.2147, 0.9488, 0.8584], ["O", 0.1762, 0.9649, 0.6602], ["O", 0.4293, 0.9981, 0.8138], ["Zr", 0.5587, 0.7491, 0.8622], ["Zr", 0.2896, 0.9302, 0.6327], ["O", 0.7504, 0.9177, 0.8662], ["O", 0.0633, 0.1373, 0.682], ["O", 0.226, 0.0274, 0.9156], ["O", 0.007, 0.9921, 0.9635], ["O", 0.3663, 0.1552, 0.9627], ["O", 0.597, 0.6037, 0.7056], ["O", 0.1645, 0.1104, 0.7599], ["O", 0.0421, 0.366, 0.6832], ["O", 0.05, 0.1111, 0.8585], ["O", 0.7675, 0.5603, 0.7412], ["Nb", 0.1736, 0.0695, 0.879], ["O", 0.9976, 0.9765, 0.8997], ["O", 0.3461, 0.6665, 0.6001], ["O", 0.7246, 0.1369, 0.6973], ["O", 0.3792, 0.0422, 0.7656], ["O", 0.85, 0.669, 0.9631], ["Nb", 0.4814, 0.6412, 0.7266], ["O", 0.3011, 0.5034, 0.7173], ["O", 0.8149, 0.1661, 0.9649], ["O", 0.014, 0.6846, 0.9227], ["O", 0.3135, 0.1884, 0.6032], ["O", 0.0239, 0.9268, 0.7206], ["Nb", 0.2123, 0.5801, 0.6259], ["O", 0.8034, 0.7888, 0.9251], ["O", 0.4658, 0.3209, 0.7534], ["O", 0.3608, 0.4163, 0.9132], ["O", 0.8123, 0.1954, 0.876], ["O", 0.4819, 0.4805, 0.6029], ["Zr", 0.0086, 0.8728, 0.9357], ["O", 0.6687, 0.0178, 0.793], ["Nb", 0.1907, 0.3896, 0.9253], ["O", 0.3451, 0.2816, 0.6551], ["Nb", 0.6832, 0.245, 0.891], ["O", 0.162, 0.8404, 0.9619], ["O", 0.6001, 0.087, 0.9174], ["O", 0.0437, 0.223, 0.7332], ["O", 0.5082, 0.8059, 0.7038], ["O", 0.5086, 0.0131, 0.9627], ["O", 0.8119, 0.9798, 0.7223], ["Nb", 0.8957, 0.0756, 0.8827], ["O", 0.5371, 0.7237, 0.9063], ["O", 0.1684, 0.8616, 0.6021], ["O", 0.7122, 0.6292, 0.7966], ["O", 0.6398, 0.5216, 0.9162], ["Nb", 0.6395, 0.9691, 0.7223], ["O", 0.1804, 0.551, 0.9169], ["O", 0.8507, 0.4528, 0.7017], ["O", 0.7049, 0.3783, 0.9639], ["O", 0.9632, 0.0305, 0.602], ["O", 0.4758, 0.0059, 0.6052], ["Nb", 0.3352, 0.1458, 0.7436], ["O", 0.3858, 0.0884, 0.7095], ["Nb", 0.6426, 0.1555, 0.6264], ["O", 0.1768, 0.3457, 0.6008], ["O", 0.2725, 0.474, 0.6445], ["Nb", 0.3873, 0.951, 0.8494], ["Nb", 0.8505, 0.5137, 0.9435], ["O", 0.3323, 0.8699, 0.9196], ["Nb", 0.4064, 0.0744, 0.9341], ["O", 0.0467, 0.5147, 0.605], ["Nb", 0.5061, 0.4098, 0.8886], ["Nb", 0.3243, 0.348, 0.6208], ["Nb", 0.7462, 0.5543, 0.7041], ["Nb", 0.1531, 0.2989, 0.7036], ["O", 0.4752, 0.1194, 0.6519], ["O", 0.9988, 0.5173, 0.9628], ["O", 0.5704, 0.8195, 0.7516], ["Zr", 0.005, 0.9307, 0.6787], ["O", 0.6504, 0.2945, 0.7874], ["O", 0.675, 0.823, 0.6019], ["O", 0.2474, 0.7406, 0.6453], ["O", 0.3334, 0.2416, 0.8744], ["O", 0.6583, 0.2933, 0.6022], ["O", 0.4026, 0.7963, 0.8583], ["Nb", 0.6861, 0.0229, 0.9446], ["Nb", 0.2007, 0.7128, 0.9371], ["O", 0.6511, 0.8501, 0.9615], ["O", 0.7855, 0.3086, 0.6493], ["Nb", 0.9768, 0.0193, 0.7455], ["O", 0.0605, 0.2497, 0.9045], ["O", 0.8026, 0.0288, 0.9176], ["Zr", 0.643, 0.4712, 0.7731], ["O", 0.3054, 0.6893, 0.9639], ["O", 0.5961, 0.3732, 0.6866], ["O", 0.5016, 0.2341, 0.9126], ["O", 0.1668, 0.3448, 0.9617], ["Nb", 0.5687, 0.097, 0.784], ["O", 0.6857, 0.0248, 0.644], ["Nb", 0.6201, 0.6728, 0.9329], ["O", 0.8608, 0.9122, 0.7728], ["O", 0.5164, 0.5636, 0.9632], ["O", 0.7807, 0.1309, 0.6015], ["Nb", 0.8514, 0.3089, 0.6835]]}, "structure_after_r2scan": {"lattice_angstrom": [[9.567, 5.524, 0.0], [-9.567, 5.524, 0.0], [0.0, 0.0, 49.571]], "sites_fractional": [["Ga", 0.0065, 0.4996, 0.5686], ["Ga", 0.1677, 0.8349, 0.5666], ["Ga", 0.9976, 0.0051, 0.5668], ["Ga", 0.1652, 0.3315, 0.5652], ["Ga", 0.3352, 0.666, 0.5636], ["Ga", 0.3301, 0.1659, 0.5666], ["Ga", 0.497, 0.4959, 0.5665], ["Ga", 0.666, 0.8318, 0.5652], ["Ga", 0.4968, 0.9984, 0.5672], ["Ga", 0.6639, 0.3263, 0.5669], ["Ga", 0.8328, 0.6658, 0.5603], ["Ga", 0.8282, 0.1619, 0.5654], ["N", 0.1662, 0.6674, 0.5532], ["N", 0.333, 0.0014, 0.5533], ["N", 0.1645, 0.165, 0.5526], ["N", 0.3341, 0.4982, 0.552], ["N", 0.5015, 0.8352, 0.553], ["N", 0.501, 0.3317, 0.5535], ["N", 0.6636, 0.6621, 0.553], ["N", 0.8304, 0.9973, 0.5519], ["N", 0.6625, 0.1625, 0.5524], ["N", 0.8355, 0.4978, 0.5552], ["N", 0.999, 0.8356, 0.5539], ["N", 0.9967, 0.331, 0.5537], ["Ga", 0.1662, 0.6667, 0.5139], ["Ga", 0.3342, 0.001, 0.5141], ["Ga", 0.1666, 0.1666, 0.5137], ["Ga", 0.3334, 0.4993, 0.5132], ["Ga", 0.5006, 0.8348, 0.5136], ["Ga", 0.4999, 0.3327, 0.5142], ["Ga", 0.6644, 0.6659, 0.513], ["Ga", 0.8334, 0.0002, 0.5134], ["Ga", 0.6657, 0.1653, 0.5137], ["Ga", 0.8338, 0.4975, 0.5139], ["Ga", 0.0018, 0.8359, 0.5135], ["Ga", 0.9995, 0.3328, 0.5141], ["N", 0.0, 0.5, 0.5007], ["N", 0.1667, 0.8333, 0.5007], ["N", 0.0, 0.0, 0.5007], ["N", 0.1667, 0.3333, 0.5007], ["N", 0.3333, 0.6667, 0.5007], ["N", 0.3333, 0.1667, 0.5007], ["N", 0.5, 0.5, 0.5007], ["N", 0.6667, 0.8333, 0.5007], ["N", 0.5, 0.0, 0.5007], ["N", 0.6667, 0.3333, 0.5007], ["N", 0.8333, 0.6667, 0.5007], ["N", 0.8333, 0.1667, 0.5007], ["Ga", 0.0, 0.5, 0.4612], ["Ga", 0.1667, 0.8333, 0.4612], ["Ga", 0.0, 0.0, 0.4612], ["Ga", 0.1667, 0.3333, 0.4612], ["Ga", 0.3333, 0.6667, 0.4612], ["Ga", 0.3333, 0.1667, 0.4612], ["Ga", 0.5, 0.5, 0.4612], ["Ga", 0.6667, 0.8333, 0.4612], ["Ga", 0.5, 0.0, 0.4612], ["Ga", 0.6667, 0.3333, 0.4612], ["Ga", 0.8333, 0.6667, 0.4612], ["Ga", 0.8333, 0.1667, 0.4612], ["N", 0.1667, 0.6667, 0.4483], ["N", 0.3333, 1.0, 0.4483], ["N", 0.1667, 0.1667, 0.4483], ["N", 0.3333, 0.5, 0.4483], ["N", 0.5, 0.8333, 0.4483], ["N", 0.5, 0.3333, 0.4483], ["N", 0.6667, 0.6667, 0.4483], ["N", 0.8333, 1.0, 0.4483], ["N", 0.6667, 0.1667, 0.4483], ["N", 0.8333, 0.5, 0.4483], ["N", 0.0, 0.8333, 0.4483], ["N", 1.0, 0.3333, 0.4483], ["Ga", 0.1667, 0.6667, 0.4088], ["Ga", 0.3333, 1.0, 0.4088], ["Ga", 0.1667, 0.1667, 0.4088], ["Ga", 0.3333, 0.5, 0.4088], ["Ga", 0.5, 0.8333, 0.4088], ["Ga", 0.5, 0.3333, 0.4088], ["Ga", 0.6667, 0.6667, 0.4088], ["Ga", 0.8333, 1.0, 0.4088], ["Ga", 0.6667, 0.1667, 0.4088], ["Ga", 0.8333, 0.5, 0.4088], ["Ga", 0.0, 0.8333, 0.4088], ["Ga", 1.0, 0.3333, 0.4088], ["N", 0.0, 0.5, 0.3959], ["N", 0.1667, 0.8333, 0.3959], ["N", 0.0, 0.0, 0.3959], ["N", 0.1667, 0.3333, 0.3959], ["N", 0.3333, 0.6667, 0.3959], ["N", 0.3333, 0.1667, 0.3959], ["N", 0.5, 0.5, 0.3959], ["N", 0.6667, 0.8333, 0.3959], ["N", 0.5, 0.0, 0.3959], ["N", 0.6667, 0.3333, 0.3959], ["N", 0.8333, 0.6667, 0.3959], ["N", 0.8333, 0.1667, 0.3959], ["Ga", 0.0, 0.5, 0.3564], ["Ga", 0.1667, 0.8333, 0.3564], ["Ga", 0.0, 0.0, 0.3564], ["Ga", 0.1667, 0.3333, 0.3564], ["Ga", 0.3333, 0.6667, 0.3564], ["Ga", 0.3333, 0.1667, 0.3564], ["Ga", 0.5, 0.5, 0.3564], ["Ga", 0.6667, 0.8333, 0.3564], ["Ga", 0.5, 0.0, 0.3564], ["Ga", 0.6667, 0.3333, 0.3564], ["Ga", 0.8333, 0.6667, 0.3564], ["Ga", 0.8333, 0.1667, 0.3564], ["N", 0.1667, 0.6667, 0.3435], ["N", 0.3333, 1.0, 0.3435], ["N", 0.1667, 0.1667, 0.3435], ["N", 0.3333, 0.5, 0.3435], ["N", 0.5, 0.8333, 0.3435], ["N", 0.5, 0.3333, 0.3435], ["N", 0.6667, 0.6667, 0.3435], ["N", 0.8333, 1.0, 0.3435], ["N", 0.6667, 0.1667, 0.3435], ["N", 0.8333, 0.5, 0.3435], ["N", 0.0, 0.8333, 0.3435], ["N", 1.0, 0.3333, 0.3435], ["H", 0.3333, 1.0, 0.3229], ["H", 0.1667, 0.1667, 0.3229], ["H", 0.3333, 0.5, 0.3229], ["H", 0.5, 0.8333, 0.3229], ["H", 0.6667, 0.6667, 0.3229], ["H", 0.6667, 0.1667, 0.3229], ["H", 0.8333, 0.5, 0.3229], ["H", 0.0, 0.8333, 0.3229], ["H", 1.0, 0.3333, 0.3229], ["Ga", 0.0012, 0.5025, 0.0003], ["Ga", 0.1657, 0.8335, 0.9996], ["Ga", 0.002, 0.0004, 0.9997], ["Ga", 0.1692, 0.3347, 0.9988], ["Ga", 0.3315, 0.6678, 0.0004], ["Ga", 0.3369, 0.1653, 0.999], ["Ga", 0.5029, 0.5063, 0.9989], ["Ga", 0.6665, 0.8327, 0.0002], ["Ga", 0.4992, 0.0, 0.0003], ["Ga", 0.6693, 0.3368, 0.0006], ["Ga", 0.8361, 0.6679, 0.0007], ["Ga", 0.8339, 0.1688, 0.0021], ["N", 0.1654, 0.6679, 0.0136], ["N", 0.3332, 0.9987, 0.0131], ["N", 0.171, 0.1689, 0.0118], ["N", 0.334, 0.5015, 0.0124], ["N", 0.5007, 0.8336, 0.0129], ["N", 0.5007, 0.3368, 0.0118], ["N", 0.6702, 0.6699, 0.0131], ["N", 0.8343, 0.0003, 0.0129], ["N", 0.6654, 0.1683, 0.0134], ["N", 0.8356, 0.5016, 0.014], ["N", 0.0014, 0.8344, 0.0134], ["N", 0.003, 0.3356, 0.0124], ["Ga", 0.1663, 0.6672, 0.0524], ["Ga", 0.333, 0.9995, 0.0522], ["Ga", 0.1676, 0.1671, 0.0516], ["Ga", 0.3334, 0.5001, 0.0518], ["Ga", 0.5001, 0.8333, 0.0522], ["Ga", 0.4999, 0.334, 0.0517], ["Ga", 0.6673, 0.6671, 0.0523], ["Ga", 0.8336, 0.9993, 0.0522], ["Ga", 0.666, 0.1669, 0.0525], ["Ga", 0.834, 0.5005, 0.0527], ["Ga", 0.0004, 0.8333, 0.0523], ["Ga", 0.0012, 0.3344, 0.0521], ["N", 0.0, 0.5, 0.0653], ["N", 0.1667, 0.8333, 0.0653], ["N", 0.0, 0.0, 0.0653], ["N", 0.1667, 0.3333, 0.0653], ["N", 0.3333, 0.6667, 0.0653], ["N", 0.3333, 0.1667, 0.0653], ["N", 0.5, 0.5, 0.0653], ["N", 0.6667, 0.8333, 0.0653], ["N", 0.5, 0.0, 0.0653], ["N", 0.6667, 0.3333, 0.0653], ["N", 0.8333, 0.6667, 0.0653], ["N", 0.8333, 0.1667, 0.0653], ["Ga", 0.0, 0.5, 0.1048], ["Ga", 0.1667, 0.8333, 0.1048], ["Ga", 0.0, 0.0, 0.1048], ["Ga", 0.1667, 0.3333, 0.1048], ["Ga", 0.3333, 0.6667, 0.1048], ["Ga", 0.3333, 0.1667, 0.1048], ["Ga", 0.5, 0.5, 0.1048], ["Ga", 0.6667, 0.8333, 0.1048], ["Ga", 0.5, 0.0, 0.1048], ["Ga", 0.6667, 0.3333, 0.1048], ["Ga", 0.8333, 0.6667, 0.1048], ["Ga", 0.8333, 0.1667, 0.1048], ["N", 0.1667, 0.6667, 0.1177], ["N", 0.3333, 1.0, 0.1177], ["N", 0.1667, 0.1667, 0.1177], ["N", 0.3333, 0.5, 0.1177], ["N", 0.5, 0.8333, 0.1177], ["N", 0.5, 0.3333, 0.1177], ["N", 0.6667, 0.6667, 0.1177], ["N", 0.8333, 1.0, 0.1177], ["N", 0.6667, 0.1667, 0.1177], ["N", 0.8333, 0.5, 0.1177], ["N", 0.0, 0.8333, 0.1177], ["N", 1.0, 0.3333, 0.1177], ["Ga", 0.1667, 0.6667, 0.1572], ["Ga", 0.3333, 1.0, 0.1572], ["Ga", 0.1667, 0.1667, 0.1572], ["Ga", 0.3333, 0.5, 0.1572], ["Ga", 0.5, 0.8333, 0.1572], ["Ga", 0.5, 0.3333, 0.1572], ["Ga", 0.6667, 0.6667, 0.1572], ["Ga", 0.8333, 1.0, 0.1572], ["Ga", 0.6667, 0.1667, 0.1572], ["Ga", 0.8333, 0.5, 0.1572], ["Ga", 0.0, 0.8333, 0.1572], ["Ga", 1.0, 0.3333, 0.1572], ["N", 0.0, 0.5, 0.1701], ["N", 0.1667, 0.8333, 0.1701], ["N", 0.0, 0.0, 0.1701], ["N", 0.1667, 0.3333, 0.1701], ["N", 0.3333, 0.6667, 0.1701], ["N", 0.3333, 0.1667, 0.1701], ["N", 0.5, 0.5, 0.1701], ["N", 0.6667, 0.8333, 0.1701], ["N", 0.5, 0.0, 0.1701], ["N", 0.6667, 0.3333, 0.1701], ["N", 0.8333, 0.6667, 0.1701], ["N", 0.8333, 0.1667, 0.1701], ["Ga", 0.0, 0.5, 0.2096], ["Ga", 0.1667, 0.8333, 0.2096], ["Ga", 0.0, 0.0, 0.2096], ["Ga", 0.1667, 0.3333, 0.2096], ["Ga", 0.3333, 0.6667, 0.2096], ["Ga", 0.3333, 0.1667, 0.2096], ["Ga", 0.5, 0.5, 0.2096], ["Ga", 0.6667, 0.8333, 0.2096], ["Ga", 0.5, 0.0, 0.2096], ["Ga", 0.6667, 0.3333, 0.2096], ["Ga", 0.8333, 0.6667, 0.2096], ["Ga", 0.8333, 0.1667, 0.2096], ["N", 0.1667, 0.6667, 0.2225], ["N", 0.3333, 1.0, 0.2225], ["N", 0.1667, 0.1667, 0.2225], ["N", 0.3333, 0.5, 0.2225], ["N", 0.5, 0.8333, 0.2225], ["N", 0.5, 0.3333, 0.2225], ["N", 0.6667, 0.6667, 0.2225], ["N", 0.8333, 1.0, 0.2225], ["N", 0.6667, 0.1667, 0.2225], ["N", 0.8333, 0.5, 0.2225], ["N", 0.0, 0.8333, 0.2225], ["N", 1.0, 0.3333, 0.2225], ["H", 0.3333, 1.0, 0.2431], ["H", 0.1667, 0.1667, 0.2431], ["H", 0.3333, 0.5, 0.2431], ["H", 0.5, 0.8333, 0.2431], ["H", 0.6667, 0.6667, 0.2431], ["H", 0.6667, 0.1667, 0.2431], ["H", 0.8333, 0.5, 0.2431], ["H", 0.0, 0.8333, 0.2431], ["H", 1.0, 0.3333, 0.2431], ["O", 0.6446, 0.3532, 0.8719], ["O", 0.5279, 0.077, 0.8677], ["O", 0.8665, 0.8847, 0.6513], ["Nb", 0.8079, 0.9569, 0.6236], ["O", 0.585, 0.729, 0.8229], ["Nb", 0.4302, 0.192, 0.6802], ["O", 0.5403, 0.5566, 0.762], ["O", 0.6356, 0.0586, 0.7479], ["O", 0.8157, 0.3752, 0.9139], ["O", 0.5327, 0.5356, 0.8672], ["O", 0.3101, 0.2232, 0.7082], ["O", 0.8761, 0.6746, 0.6846], ["Zr", 0.6674, 0.7399, 0.788], ["O", 0.2211, 0.9362, 0.859], ["O", 0.1944, 0.9541, 0.6619], ["O", 0.4424, 0.9873, 0.8149], ["Zr", 0.5666, 0.7352, 0.8632], ["Zr", 0.2989, 0.9136, 0.633], ["O", 0.7574, 0.9061, 0.8669], ["O", 0.0659, 0.1028, 0.6854], ["O", 0.2312, 0.0212, 0.9158], ["O", 0.0079, 0.9859, 0.9635], ["O", 0.3699, 0.1434, 0.963], ["O", 0.6053, 0.5778, 0.7074], ["O", 0.1747, 0.0575, 0.7589], ["O", 0.0448, 0.3302, 0.6865], ["O", 0.0572, 0.1022, 0.8582], ["O", 0.7748, 0.5344, 0.7412], ["Nb", 0.1802, 0.0594, 0.8788], ["O", 0.0046, 0.9689, 0.8994], ["O", 0.3529, 0.6619, 0.6002], ["O", 0.7301, 0.1064, 0.698], ["O", 0.4001, 0.007, 0.7648], ["O", 0.8426, 0.6612, 0.9634], ["Nb", 0.4882, 0.612, 0.7285], ["O", 0.3071, 0.4667, 0.7201], ["O", 0.8153, 0.1565, 0.9651], ["O", 0.012, 0.6763, 0.9228], ["O", 0.3137, 0.1865, 0.603], ["O", 0.0192, 0.8785, 0.7201], ["Nb", 0.2158, 0.5641, 0.6248], ["O", 0.8094, 0.7842, 0.9247], ["O", 0.4736, 0.2855, 0.7547], ["O", 0.3734, 0.4108, 0.9146], ["O", 0.8186, 0.1852, 0.8759], ["O", 0.4896, 0.4771, 0.6038], ["Zr", 0.0132, 0.8682, 0.9357], ["O", 0.6867, 0.0011, 0.7967], ["Nb", 0.1989, 0.3814, 0.9253], ["O", 0.355, 0.2716, 0.6556], ["Nb", 0.6887, 0.2319, 0.8913], ["O", 0.1594, 0.8307, 0.9623], ["O", 0.6023, 0.0734, 0.9175], ["O", 0.0592, 0.1903, 0.7369], ["O", 0.5109, 0.7736, 0.7066], ["O", 0.5132, 0.0034, 0.9629], ["O", 0.8217, 0.9509, 0.7234], ["Nb", 0.9034, 0.0672, 0.8823], ["O", 0.5441, 0.7136, 0.9071], ["O", 0.1743, 0.8543, 0.6028], ["O", 0.7222, 0.5963, 0.7977], ["O", 0.6555, 0.5128, 0.9178], ["Nb", 0.6505, 0.9412, 0.7236], ["O", 0.1816, 0.5394, 0.9176], ["O", 0.8524, 0.4183, 0.7037], ["O", 0.7084, 0.3712, 0.9644], ["O", 0.9725, 0.0281, 0.6024], ["O", 0.4825, 0.9956, 0.605], ["Nb", 0.352, 0.109, 0.7436], ["O", 0.4083, 0.0659, 0.7088], ["Nb", 0.6533, 0.1465, 0.626], ["O", 0.1869, 0.3531, 0.6018], ["O", 0.2794, 0.4651, 0.6455], ["Nb", 0.3916, 0.935, 0.8501], ["Nb", 0.8434, 0.5077, 0.9426], ["O", 0.3304, 0.858, 0.9208], ["Nb", 0.4106, 0.0627, 0.9345], ["O", 0.0492, 0.5083, 0.6048], ["Nb", 0.5137, 0.3962, 0.8902], ["Nb", 0.3332, 0.345, 0.6221], ["Nb", 0.7519, 0.5259, 0.7041], ["Nb", 0.161, 0.2687, 0.7068], ["O", 0.4843, 0.1022, 0.6513], ["O", 0.9977, 0.5183, 0.9626], ["O", 0.5834, 0.7904, 0.7532], ["Zr", 0.0115, 0.9026, 0.6788], ["O", 0.6711, 0.2737, 0.7887], ["O", 0.6833, 0.8148, 0.6018], ["O", 0.2479, 0.7213, 0.6452], ["O", 0.3412, 0.2319, 0.8755], ["O", 0.6647, 0.2866, 0.6028], ["O", 0.4111, 0.7819, 0.8587], ["Nb", 0.6919, 0.0127, 0.9444], ["Nb", 0.1954, 0.6985, 0.9377], ["O", 0.6567, 0.8404, 0.9618], ["O", 0.7932, 0.2895, 0.6505], ["Nb", 0.9867, 0.98, 0.7456], ["O", 0.0719, 0.2396, 0.9045], ["O", 0.8119, 0.0237, 0.9178], ["Zr", 0.6539, 0.4401, 0.7736], ["O", 0.3017, 0.6788, 0.9645], ["O", 0.5999, 0.3475, 0.687], ["O", 0.5091, 0.2259, 0.9137], ["O", 0.1711, 0.3388, 0.9616], ["Nb", 0.5874, 0.0759, 0.7859], ["O", 0.6961, 0.0132, 0.6442], ["Nb", 0.6282, 0.6646, 0.9337], ["O", 0.8725, 0.8786, 0.7733], ["O", 0.5203, 0.5536, 0.9634], ["O", 0.7865, 0.1228, 0.6015], ["Nb", 0.8564, 0.279, 0.6847]]}, "definitions": "The barrier for holes is the channel's valence edge less the insulator's, and that for electrons is the insulator's conduction edge less the channel's. By our own rule, the glass's valence edge passes over one filled level for every 20 anions, which in oxides usually puts it 0.2 to 0.7 eV under the highest, and with nitrogen can put it further. Its conduction edge passes over up to as many empty levels that are spread over fewer than ten atoms.", "run_times": ["r²SCAN and HSE06 on the channel's crystal (4 atoms): 11 s on 16 vCPUs (Intel Xeon).", "melt, quench and vibrations of the glass with PET-MAD, 6 runs (102 atoms): 2,192 to 2,818 s each on 4 vCPUs (AMD EPYC).", "r²SCAN relaxation of the glass in the DFT code, 6 runs (102 atoms): 332 to 921 s each on 16 vCPUs (AMD EPYC, Intel Xeon).", "levels of the glass in the DFT code, once with HSE06 and twice with dielectric-dependent PBE0, 6 runs (102 atoms): 300 to 539 s each on 16 vCPUs (AMD EPYC).", "melt and quench of the insulator on the channel with PET-MAD, 10 runs (279 atoms): 757 to 2,147 s each on 16 vCPUs (AMD EPYC, Intel Xeon).", "r²SCAN relaxation of the stack in the DFT code, 10 runs (369 atoms): 416 to 906 s each on 16 vCPUs (AMD EPYC, Intel Xeon)."]}